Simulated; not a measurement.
{"formula": "Hf2Se3S", "space_group": "Pmn2_1", "property": "lattice thermal conductivity", "of": {"temperature_K": 600}, "method": {"name": "the phonons' Boltzmann equation with three-phonon, four-phonon and isotope scattering, and wave-like tunnelling between branches, on forces from r²SCAN+rVV10", "program": "The DFT code, phono3py 4.13 and FourPhonon 1.3, with our own scripts for the force constants", "known_error": "In our test of r²SCAN+rVV10 near 300 K on 14 crystals of layers or chains, and none of molecules, it was typically a factor of 1.4 from the measured value, and mostly too high."}, "notes": ["Se and S are ordered here on sites with like surroundings, over which a real sample may mix them at random. The conductivity is the ordered model's. Scattering by disorder is left out, so the disordered alloy's may be several times lower, above all where it mixes unlike masses.", "The conductivity is a mean over directions, for the perfect lattice as it is at 0 K, whether or not that survives to this temperature.", "The force constants were fitted to the forces in 118 randomly displaced supercells, with Born charges found by perturbation theory with r²SCAN.", "Across weak bonds the value is the least sure: in three layered crystals, other random supercells moved it by 11 to 24%, and the ratio of the best direction to the worst by up to 37%.", "The strongest bonds set the cubic forces' share, which says little of a loosely held atom.", "The carriers' medians are weighted by the heat that each mode carries, and that of the free path needn't be the product of the other two. These medians follow whichever modes still carry the heat, so more scattering can raise them.", "The carriers' speed along a direction is only its part that way, and the figures that name no direction are of the mean.", "Branches are counted from the lowest at each wavevector.", "The phonons' mesh has 765 wavevectors, and a listed mode's share of the heat is that of all its equivalent wavevectors together. The modes nearest Γ also stand for the longer waves that the mesh misses, so their shares, and those of the lowest frequencies, depend on the mesh.", "Tunnelling between branches is in the conductivity, and is left out of the shares of the heat and of the medians.", "An element's sites are numbered in the order in which the structure lists them.", "Wavevectors q are in the reciprocal axes of the conventional cell.", "The values leave out spin–orbit coupling.", "The remaining notes are on the crystal's structure and ground state.", "With spin–orbit coupling a gap in r²SCAN+rVV10 is usually too narrow, so it needn't be nearer the real one than the gap without."], "caution": "Some of these results are doubtful; see the notes after them.", "structure": {"cell": {"a": 3.722, "b": 6.443, "c": 12.455}, "sites": [["Hf", "2a", 0, 0.0803, 0], ["Hf", "2a", 0, 0.4147, 0.499], ["Se", "2a", 0, 0.4162, 0.1248], ["Se", "2a", 0, 0.7489, 0.8717], ["Se", "2a", 0, 0.7501, 0.3727], ["S", "2a", 0, 0.0838, 0.6103]], "relaxed_in": "r²SCAN+rVV10", "starting_structure": "a calculated one from the Open Quantum Materials Database"}, "values": {"conductivity_W_per_m_K": 3.4, "conductivity_by_axis_W_per_m_K": {"a": 5.1, "b": 4.4, "c": 0.75}, "isotopically_pure_conductivity_W_per_m_K": 3.4, "conductivity_in_100_nm_grains_W_per_m_K": 2.3, "conductivity_by_axis_within_one_100_nm_grain_W_per_m_K": {"a": 3.5, "b": 3.0, "c": 0.48}, "frequency_below_which_heat_is_carried_in_100_nm_grains_cm-1": {"50%": 51, "90%": 104}, "percent_of_heat_by_the_lowest_three_branches_in_100_nm_grains": 29, "lattice_thermal_diffusivity_mm2_per_s": 2.1, "isochoric_heat_capacity_MJ_per_m3_K": 1.64, "heat_carriers": {"median_free_path_nm": 26, "median_speed_km_per_s": 2.5, "median_lifetime_ps": 12, "percent_of_heat_capacity_that_carries_half_the_heat": 1.6}, "heat_carriers_along_the_best_direction": {"median_speed_km_per_s": 2.4, "median_lifetime_ps": 10, "percent_of_heat_capacity_that_carries_half_the_heat": 0.87}, "heat_carriers_along_the_worst_direction": {"median_speed_km_per_s": 1.2, "median_lifetime_ps": 32, "percent_of_heat_capacity_that_carries_half_the_heat": 0.16}, "frequency_below_which_heat_is_carried_cm-1": {"50%": 36, "90%": 96}, "percent_of_heat_by_frequency_cm-1": {"0 to 20": 13, "20 to 40": 42, "40 to 60": 11, "60 to 80": 13, "80 to 100": 13, "100 to 120": 4, "over 120": 4}, "percent_of_heat_by_branch": {"1": 13, "2": 13, "3": 6, "4": 19, "5": 12, "6": 6, "7 to 36": 31}, "modes_that_carry_the_most_heat": [{"branch": 4, "at": "q = (1/17, 0, 1/5)", "equivalent_wavevectors": 4, "frequency_cm-1": 24, "speed_km_per_s": 4.0, "lifetime_ps": 63, "percent_of_heat": 3.7}, {"branch": 4, "at": "q = (1/17, 0, 0)", "equivalent_wavevectors": 2, "frequency_cm-1": 24, "speed_km_per_s": 4.2, "lifetime_ps": 83, "percent_of_heat": 3.0}, {"branch": 4, "at": "q = (0, 1/9, 1/5)", "equivalent_wavevectors": 4, "frequency_cm-1": 25, "speed_km_per_s": 4.0, "lifetime_ps": 48, "percent_of_heat": 3.0}, {"branch": 4, "at": "q = (1/17, 1/9, 1/5)", "equivalent_wavevectors": 8, "frequency_cm-1": 34, "speed_km_per_s": 3.6, "lifetime_ps": 25, "percent_of_heat": 2.2}, {"branch": 4, "at": "q = (0, 1/9, 0)", "equivalent_wavevectors": 2, "frequency_cm-1": 24, "speed_km_per_s": 4.2, "lifetime_ps": 53, "percent_of_heat": 2.2}, {"branch": 5, "at": "q = (1/17, 1/9, 2/5)", "equivalent_wavevectors": 8, "frequency_cm-1": 36, "speed_km_per_s": 3.8, "lifetime_ps": 24, "percent_of_heat": 1.9}, {"branch": 4, "at": "q = (1/17, 1/9, 0)", "equivalent_wavevectors": 4, "frequency_cm-1": 34, "speed_km_per_s": 4.1, "lifetime_ps": 26, "percent_of_heat": 1.6}, {"branch": 2, "at": "q = (1/17, 0, 1/5)", "equivalent_wavevectors": 4, "frequency_cm-1": 15, "speed_km_per_s": 2.5, "lifetime_ps": 73, "percent_of_heat": 1.6}], "heat_capacity_weighted_anharmonic_linewidth_percent_of_frequency": 5.3, "cubic_forces_at_classical_thermal_displacements_percent_of_harmonic": 24, "four_phonon_percent_of_heat_carrying_phonons_scattering": 13, "tunnelling_percent_of_conductivity": 4}, "ground_state": {"method": "r²SCAN+rVV10", "program": "dft", "energy_above_hull_meV_per_atom": 6, "magnetic_order": "none"}, "notes_on_the_results": {"notes": ["The conductivity would be 18% higher without four-phonon scattering, and 6% lower in the relaxation-time approximation.", "Our own correction for the longest sound waves, which phono3py's mesh samples poorly, gives 10% of the conductivity.", "The grains' walls are taken to scatter every phonon. The conductivity in grains includes 0.12 W/(m K) of tunnelling, which was calculated again with the walls' scattering added to the modes' widths. The values by axis within one grain include tunnelling.", "Tunnelling isn't calculated again for the mean values without four-phonon scattering and with one isotope of each element, but is held at 0.12 W/(m K).", "By the fitted force constants, the lowest optical mode at Γ is 17 cm⁻¹, moving the atoms mostly along b, with 59% of its kinetic energy on Hf (30% on Hf2 and 29% on Hf1) and 36% on Se (12% on Se2 and 12% on Se1); and the lowest mode of the waves that double the cell, at q = (0, 0, 1/2), is 12 cm⁻¹, moving the atoms mostly along b, with 59% of its kinetic energy on Hf (29% on Hf2 and 29% on Hf1) and 37% on Se (12% on Se1 and 12% on Se2). Under 40 cm⁻¹ the fit can be off by tens of cm⁻¹, and can hide a weak instability. A mode can be low because its atoms are heavy, so these shares needn't show which atom is held most loosely.", "At 600 K its phonons are strongly damped. Heat then also shifts their frequencies, which is left out, and can change the value by a third or more.", "A separate calculation of its harmonic spectrum, by frozen waves, found no imaginary mode at its own wavevectors.", "The remaining notes are on the crystal's structure and ground state.", "At its size, the gap in r²SCAN+rVV10 is typically 20 to 40% too narrow, by our tests, and can be under half the real one."]}, "run_times": {"this_property": ["Drawing of randomly displaced supercells: 2 s on 4 vCPUs (AMD EPYC).", "r²SCAN+rVV10 single point, 122 runs: from 9 s (36 atoms, 10 k-points) to 82 s (60 atoms, 10 k-points) on 16 vCPUs, summing to 57 min.", "r²SCAN DFPT permittivity and Born charges with their ground state (12 atoms, 80 k-points, 336-point k-mesh for the density and further k-points of its own for the field's response): 4.7 min on 16 vCPUs (Intel Xeon).", "phono3py and FourPhonon, phonon Boltzmann transport with three-phonon scattering and randomly sampled four-phonon processes, after a fit of force constants to given forces (12 atoms, 765 three-phonon q-points): 3.6 min on 16 vCPUs (AMD EPYC).", "Together these used 18 vCPU-hours."]}}